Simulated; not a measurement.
{"material": "amorphous Ga₀.₈Al₀.₂O₀.₉₁N₀.₃₉ on 4H-SiC", "family": "amorphous insulators on GaN and silicon carbide", "design": {"channel": "4H-SiC", "host": "Ga", "guest": "Al", "share": 0.2, "nitrogen": 0.3}, "what": "one cell of amorphous Ga₀.₈Al₀.₂O₀.₉₁N₀.₃₉", "formula": "Al11Ga45N22O51", "method": "Quenched from the melt with the learned potential PET-MAD, which also gave the vibrations, and relaxed with its cell in r²SCAN (our DFT code). The gap with vibrations is from one snapshot, so its difference from the gap at rest is noisy. A gap is at Γ. It passes over one filled level for every 20 anions, and up to as many empty ones that are spread over fewer than ten atoms. The optical permittivity is from r²SCAN in VASP.", "check_against_measurements": {"summary": "Barriers for holes were compared with 18 photoemission values from three groups, mostly of simple oxides on GaN. A change of insulator within one group's values was 0.63 eV off, against 1.03 eV for predicting no change, but among the metal oxides alone it was hardly better than predicting no change. Barriers for electrons failed the same check (1.6 eV off, no better than no change), and oxynitrides, the interface's own dipole and the other properties are unchecked.", "properties": {"barrier for holes": {"bar": "missed, with an error in a change of 0.63 eV, where 0.5 was allowed and predicting no change gives 1.03", "least_change_taken_as_resolved": "0.65 eV"}}, "failed": {"barrier for electrons": "an error in a change of 1.63 eV, against a bar of 0.50 and 1.60 for predicting no change"}}, "known_limit": "Against 12 measured cases on GaN and SiC, ten of this method's conduction edges were within about 0.8 eV, as often high as low. MgO's was about 3 eV too low, and that of an oxide of Al and Ti 1.5 eV too high. So a change in the barrier for electrons between insulators was no better than predicting none.", "caveats": ["By our own rule, a cell is partly crystallised if its cations' strongest Bragg peak is over half a perfect crystal's. Glassy ones have 0.15 to 0.4 of it, and some lie between.", "The hybrid's gaps of these glasses can miss those of real films by about 2 eV either way. Silica's is 9.9 eV against a measured 8.9 (Afanas'ev and Stesmans, 2000), and MgO's barriers on GaN are 2.3 eV for holes and 0.1 for electrons, against a measured 1.2 and 2.8 (Supardan and colleagues, 2019)."], "quench_ps": 14.4, "partly_crystallised": false, "density_g_cm3": 4.671, "optical_permittivity_zz": 3.76, "gap_ev": {"r2scan": 2.07, "hse06": 3.034, "dielectric_dependent_pbe0": 3.907, "dielectric_dependent_pbe0_with_vibrations": 3.897}, "cations": {"Al": {"anions_around": 4.273, "median_bond_angstrom": 1.799}, "Ga": {"anions_around": 4.133, "median_bond_angstrom": 1.914}}, "largest_force_left_ev_angstrom": 0.036, "structure_from_learned_potential": {"lattice_angstrom": [[11.753, 0.0, 0.0], [0.0, 11.753, 0.0], [0.0, 0.0, 11.753]], "sites_fractional": [["O", 0.5389, 0.391, 0.8845], ["O", 0.3539, 0.5781, 0.26], ["O", 0.6193, 0.0914, 0.5403], ["O", 0.6407, 0.6171, 0.84], ["Ga", 0.1493, 0.0869, 0.5442], ["O", 0.2089, 0.01, 0.0395], ["O", 0.4548, 0.5467, 0.7279], ["Ga", 0.9068, 0.764, 0.0252], ["O", 0.053, 0.6686, 0.7499], ["Al", 0.0678, 0.0251, 0.1028], ["Ga", 0.1276, 0.7666, 0.1644], ["Ga", 0.4022, 0.3146, 0.8859], ["Ga", 0.4861, 0.5256, 0.1931], ["Ga", 0.1616, 0.6766, 0.6381], ["Ga", 0.117, 0.834, 0.4757], ["Al", 0.5841, 0.5204, 0.9452], ["N", 0.823, 0.7059, 0.6436], ["O", 0.0546, 0.1826, 0.1001], ["Al", 0.7469, 0.165, 0.9902], ["Ga", 0.4137, 0.8942, 0.8838], ["O", 0.47, 0.5722, 0.0345], ["O", 0.7952, 0.2301, 0.5972], ["O", 0.0963, 0.4144, 0.101], ["N", 0.8543, 0.4624, 0.1934], ["Al", 0.2403, 0.3239, 0.3941], ["Ga", 0.8781, 0.4318, 0.3606], ["O", 0.1522, 0.2332, 0.4726], ["Ga", 0.3037, 0.104, 0.7725], ["O", 0.4777, 0.4858, 0.4654], ["O", 0.951, 0.819, 0.4047], ["N", 0.5635, 0.3215, 0.6309], ["Al", 0.5434, 0.7201, 0.3435], ["O", 0.0068, 0.8635, 0.6077], ["O", 0.3683, 0.29, 0.4641], ["Ga", 0.0945, 0.4711, 0.5354], ["Ga", 0.6928, 0.7862, 0.5731], ["O", 0.5959, 0.0212, 0.2712], ["N", 0.1963, 0.7851, 0.3158], ["N", 0.0181, 0.0402, 0.9339], ["O", 0.4303, 0.1717, 0.1397], ["Al", 0.1034, 0.6553, 0.8907], ["Ga", 0.934, 0.7879, 0.7343], ["O", 0.585, 0.2313, 0.3742], ["O", 0.415, 0.7401, 0.8732], ["N", 0.2274, 0.5476, 0.8989], ["O", 0.7777, 0.0241, 0.0013], ["Ga", 0.6626, 0.2461, 0.5162], ["O", 0.7576, 0.9286, 0.523], ["Ga", 0.5387, 0.4796, 0.6133], ["N", 0.6126, 0.5905, 0.2799], ["N", 0.4799, 0.9709, 0.0152], ["O", 0.0962, 0.0286, 0.2494], ["Ga", 0.7372, 0.5888, 0.1696], ["O", 0.0251, 0.8648, 0.0987], ["Ga", 0.6509, 0.3176, 0.7794], ["O", 0.1707, 0.1449, 0.6972], ["O", 0.861, 0.2679, 0.9864], ["Ga", 0.3502, 0.85, 0.5014], ["O", 0.6518, 0.5808, 0.5728], ["N", 0.221, 0.968, 0.4652], ["Ga", 0.5182, 0.6872, 0.7631], ["Ga", 0.9133, 0.6726, 0.5123], ["Ga", 0.2208, 0.965, 0.3057], ["O", 0.1152, 0.306, 0.892], ["N", 0.8417, 0.6004, 0.3897], ["O", 0.2333, 0.2869, 0.2453], ["Ga", 0.4875, 0.3544, 0.377], ["Ga", 0.3498, 0.049, 0.0799], ["O", 0.9971, 0.6188, 0.9926], ["N", 0.6552, 0.1862, 0.8684], ["Ga", 0.5181, 0.0209, 0.6363], ["Ga", 0.3436, 0.5725, 0.4492], ["O", 0.9875, 0.3005, 0.3034], ["Ga", 0.2878, 0.4911, 0.7432], ["N", 0.0689, 0.6386, 0.5075], ["Ga", 0.4068, 0.2745, 0.6214], ["Ga", 0.6208, 0.9697, 0.4286], ["O", 0.6417, 0.8007, 0.4169], ["Ga", 0.9878, 0.5308, 0.126], ["Ga", 0.8742, 0.3624, 0.6461], ["Ga", 0.133, 0.6143, 0.3535], ["N", 0.9565, 0.3892, 0.507], ["O", 0.3546, 0.9706, 0.2226], ["O", 0.9752, 0.2553, 0.7233], ["N", 0.317, 0.3312, 0.7482], ["Ga", 0.9931, 0.2374, 0.4482], ["O", 0.7296, 0.3896, 0.4242], ["O", 0.8517, 0.0068, 0.7371], ["Al", 0.3576, 0.302, 0.1563], ["Ga", 0.5085, 0.9286, 0.1751], ["O", 0.5149, 0.9759, 0.7868], ["Ga", 0.5456, 0.0819, 0.9035], ["Ga", 0.8988, 0.7175, 0.2828], ["O", 0.6915, 0.2291, 0.1224], ["N", 0.4779, 0.3695, 0.221], ["O", 0.1272, 0.4302, 0.6831], ["Ga", 0.0062, 0.2026, 0.9505], ["N", 0.8911, 0.8175, 0.8805], ["Ga", 0.8991, 0.1275, 0.6622], ["N", 0.813, 0.7272, 0.1486], ["O", 0.4858, 0.7822, 0.2178], ["N", 0.4017, 0.7209, 0.4193], ["O", 0.3918, 0.1563, 0.8966], ["O", 0.4771, 0.9394, 0.509], ["O", 0.3151, 0.35, 0.0194], ["N", 0.0399, 0.6411, 0.2285], ["O", 0.5695, 0.7913, 0.6659], ["Ga", 0.9094, 0.944, 0.5072], ["Al", 0.3396, 0.7302, 0.2574], ["Al", 0.1272, 0.29, 0.7391], ["O", 0.2777, 0.7288, 0.1094], ["Ga", 0.8737, 0.9748, 0.8893], ["N", 0.7712, 0.4272, 0.7471], ["N", 0.9809, 0.0905, 0.5206], ["O", 0.2804, 0.9583, 0.8223], ["O", 0.1669, 0.785, 0.918], ["O", 0.3949, 0.1199, 0.6467], ["N", 0.2071, 0.4773, 0.4123], ["O", 0.2795, 0.5777, 0.6123], ["O", 0.6882, 0.4879, 0.0475], ["Ga", 0.1436, 0.9366, 0.9075], ["Al", 0.0875, 0.2895, 0.1935], ["O", 0.2336, 0.8059, 0.6004], ["Ga", 0.748, 0.5796, 0.7189], ["Al", 0.1834, 0.4125, 0.9761], ["Ga", 0.5744, 0.1889, 0.2223], ["Ga", 0.7807, 0.3616, 0.0946], ["Ga", 0.6898, 0.5431, 0.4181], ["Ga", 0.3334, 0.649, 0.9831]]}, "structure_after_r2scan": {"lattice_angstrom": [[11.841, -0.179, 0.348], [-0.179, 11.924, 0.108], [0.348, 0.108, 11.492]], "sites_fractional": [["O", 0.5364, 0.3866, 0.8867], ["O", 0.3547, 0.5904, 0.2617], ["O", 0.6278, 0.095, 0.5248], ["O", 0.6375, 0.6135, 0.837], ["Ga", 0.1453, 0.0902, 0.5445], ["O", 0.2112, 0.0102, 0.0427], ["O", 0.451, 0.5443, 0.7336], ["Ga", 0.9168, 0.7608, 0.0276], ["O", 0.0533, 0.67, 0.7543], ["Al", 0.0697, 0.025, 0.1113], ["Ga", 0.1355, 0.7683, 0.1626], ["Ga", 0.3984, 0.3122, 0.8812], ["Ga", 0.4837, 0.5322, 0.1939], ["Ga", 0.1617, 0.6694, 0.6352], ["Ga", 0.1239, 0.8374, 0.4828], ["Al", 0.5844, 0.5137, 0.9461], ["N", 0.8225, 0.7074, 0.6448], ["O", 0.0532, 0.1787, 0.1074], ["Al", 0.745, 0.1662, 0.9875], ["Ga", 0.4131, 0.8952, 0.8773], ["O", 0.4699, 0.5723, 0.0318], ["O", 0.7915, 0.2306, 0.5997], ["O", 0.0937, 0.4123, 0.1046], ["N", 0.8506, 0.4604, 0.1932], ["Al", 0.2393, 0.3299, 0.395], ["Ga", 0.8777, 0.4301, 0.3635], ["O", 0.1465, 0.2394, 0.4786], ["Ga", 0.2981, 0.1016, 0.7728], ["O", 0.4738, 0.4861, 0.4675], ["O", 0.9479, 0.8123, 0.4057], ["N", 0.5605, 0.3209, 0.6297], ["Al", 0.5499, 0.7248, 0.3387], ["O", 0.0081, 0.8666, 0.6059], ["O", 0.3624, 0.2918, 0.4631], ["Ga", 0.0902, 0.4697, 0.5367], ["Ga", 0.6989, 0.7895, 0.5724], ["O", 0.5953, 0.0217, 0.2641], ["N", 0.1981, 0.7863, 0.3198], ["N", 0.0203, 0.0369, 0.9414], ["O", 0.4267, 0.1728, 0.1443], ["Al", 0.1068, 0.6526, 0.8926], ["Ga", 0.9349, 0.7835, 0.736], ["O", 0.5797, 0.2397, 0.3684], ["O", 0.4148, 0.7427, 0.8716], ["N", 0.2279, 0.548, 0.9014], ["O", 0.7737, 0.0285, 0.0068], ["Ga", 0.6642, 0.2526, 0.5109], ["O", 0.7611, 0.9311, 0.5209], ["Ga", 0.5333, 0.4765, 0.6151], ["N", 0.6124, 0.5912, 0.281], ["N", 0.4793, 0.9735, 0.0074], ["O", 0.0977, 0.026, 0.2594], ["Ga", 0.7402, 0.5851, 0.1665], ["O", 0.031, 0.8648, 0.106], ["Ga", 0.648, 0.318, 0.7767], ["O", 0.1699, 0.146, 0.7], ["O", 0.8633, 0.2658, 0.9863], ["Ga", 0.3541, 0.8516, 0.5027], ["O", 0.6507, 0.577, 0.5749], ["N", 0.2242, 0.9735, 0.4695], ["Ga", 0.5192, 0.6828, 0.7637], ["Ga", 0.9157, 0.6716, 0.5107], ["Ga", 0.2222, 0.965, 0.3071], ["O", 0.1128, 0.3043, 0.8937], ["N", 0.8446, 0.5943, 0.3928], ["O", 0.2269, 0.2866, 0.247], ["Ga", 0.485, 0.3587, 0.3729], ["Ga", 0.3522, 0.0499, 0.0776], ["O", 0.9937, 0.6141, 0.9926], ["N", 0.6596, 0.1863, 0.8632], ["Ga", 0.5164, 0.0321, 0.6249], ["Ga", 0.346, 0.5757, 0.4465], ["O", 0.978, 0.2984, 0.3054], ["Ga", 0.288, 0.4913, 0.7434], ["N", 0.0682, 0.6338, 0.5104], ["Ga", 0.4034, 0.276, 0.6181], ["Ga", 0.6282, 0.9669, 0.4223], ["O", 0.6475, 0.8046, 0.4109], ["Ga", 0.9897, 0.5282, 0.1291], ["Ga", 0.8738, 0.3583, 0.6539], ["Ga", 0.138, 0.6165, 0.3522], ["N", 0.9548, 0.3893, 0.5085], ["O", 0.3578, 0.9621, 0.2196], ["O", 0.9726, 0.2513, 0.7228], ["N", 0.3143, 0.3336, 0.7471], ["Ga", 0.9904, 0.2391, 0.4541], ["O", 0.7274, 0.3892, 0.4259], ["O", 0.8465, 0.0051, 0.7451], ["Al", 0.3554, 0.302, 0.1551], ["Ga", 0.513, 0.9301, 0.1646], ["O", 0.5157, 0.9806, 0.7756], ["Ga", 0.5458, 0.0836, 0.893], ["Ga", 0.903, 0.713, 0.2823], ["O", 0.6843, 0.2317, 0.1192], ["N", 0.4654, 0.3798, 0.2181], ["O", 0.1274, 0.4285, 0.6842], ["Ga", 0.0053, 0.1964, 0.957], ["N", 0.8983, 0.8209, 0.8851], ["Ga", 0.8889, 0.1263, 0.664], ["N", 0.8171, 0.7237, 0.1523], ["O", 0.4974, 0.7845, 0.2093], ["N", 0.4049, 0.7271, 0.4172], ["O", 0.3905, 0.1552, 0.892], ["O", 0.4804, 0.9422, 0.5047], ["O", 0.3096, 0.3461, 0.0177], ["N", 0.0464, 0.6392, 0.227], ["O", 0.5693, 0.7884, 0.662], ["Ga", 0.9142, 0.9428, 0.503], ["Al", 0.3464, 0.7404, 0.2567], ["Al", 0.124, 0.2881, 0.7382], ["O", 0.2872, 0.7352, 0.1088], ["Ga", 0.8752, 0.9739, 0.8975], ["N", 0.7694, 0.4281, 0.7506], ["N", 0.9795, 0.0898, 0.5215], ["O", 0.28, 0.955, 0.8211], ["O", 0.1642, 0.7811, 0.9288], ["O", 0.3935, 0.1227, 0.6416], ["N", 0.2087, 0.4804, 0.4123], ["O", 0.2845, 0.5826, 0.6125], ["O", 0.6889, 0.4859, 0.0456], ["Ga", 0.1412, 0.9308, 0.9157], ["Al", 0.0852, 0.2875, 0.1965], ["O", 0.2313, 0.8035, 0.6017], ["Ga", 0.7453, 0.5761, 0.714], ["Al", 0.1824, 0.4087, 0.9755], ["Ga", 0.5693, 0.179, 0.2238], ["Ga", 0.7802, 0.3615, 0.093], ["Ga", 0.69, 0.5426, 0.417], ["Ga", 0.3363, 0.6461, 0.9848]]}, "run_times": ["r²SCAN and HSE06 on the channel's crystal in our DFT code (8 atoms): 8 s on 16 vCPUs (Intel Xeon).", "melt, quench and vibrations of the glass with PET-MAD, 6 runs (129 atoms): 1,604 to 1,886 s each on 4 vCPUs (Intel Xeon).", "r²SCAN relaxation of the glass in our DFT code, 6 runs (129 atoms): 150 to 509 s each on 16 vCPUs (Intel Xeon).", "levels of the glass in our DFT code, once with HSE06 and twice with dielectric-dependent PBE0, 6 runs (129 atoms): 658 to 970 s each on 16 vCPUs (Intel Xeon).", "melt and quench of the insulator on the channel with PET-MAD, 10 runs (305 atoms): 667 to 1,533 s each on 16 vCPUs (AMD EPYC, Intel Xeon).", "r²SCAN relaxation of the stack in our DFT code, 10 runs (401 atoms): 176 to 958 s each on 16 vCPUs (Intel Xeon)."]}